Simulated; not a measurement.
{"formula": "Sc5Mg6Zr", "space_group": "Cmmm", "property": "plasma frequency and Fermi velocity", "method": {"name": "r²SCAN", "program": "The DFT code and BoltzTraP2 26.3.1", "known_error": "In our tests on 28 metals, its plasma frequencies missed the measured ones by 13% in the median and were mostly too high, most of all in the magnets Fe and FeSn, at 1.7 and 2.6 times the measured."}, "notes": ["BoltzTraP2 interpolated the bands from 2072 irreducible k-points. The sums over the Fermi surface are at 300 K, without spin–orbit coupling, averaged over magnetic domains. The plasma frequency is Drude's, unscreened. All electrons are taken to have one mean free path λ, which isn't calculated. Correlations that make electrons heavier are left out.", "These are the figures of the magnetic order that is given, and can change much with that order.", "The remaining notes are on the crystal's structure and ground state.", "r²SCAN can give a metal moments that are too large, or that the real one lacks, and can choose the wrong order."], "caution": "The crystal's structure or ground state is in some doubt; see the notes after the results.", "structure": {"cell": {"a": 5.076, "b": 15.252, "c": 7.141}, "sites": [["Sc", "2a", 0, 0, 0], ["Sc", "4i", 0, 0.3331, 0], ["Sc", "4j", 0, 0.3364, 0.5], ["Mg", "4l", 0, 0.5, 0.248], ["Mg", "8n", 0, 0.1671, 0.2517], ["Zr", "2d", 0, 0, 0.5]], "relaxed_in": "r²SCAN", "starting_structure": "a calculated one from the Alexandria database"}, "values": {"plasma_frequency_eV": 2.67, "rms_fermi_velocity_1e5_m_per_s": 2.67, "resistivity_times_mean_free_path_1e-16_ohm_m2": 20.4, "lowest_plasma_frequency_eV": 2.37, "highest_plasma_frequency_eV": 2.91, "resistivity_times_mean_free_path_along_best_axis_1e-16_ohm_m2": 17.7, "resistivity_times_mean_free_path_along_worst_axis_1e-16_ohm_m2": 25.0}, "ground_state": {"method": "r²SCAN", "program": "dft", "energy_above_hull_meV_per_atom": 27, "magnetic_order": "antiferromagnetic"}, "notes_on_the_results": {"notes": ["The plasma frequency is 2.91 eV along a, 2.71 along b and 2.37 along c, with a root mean square of 2.67. On their own k-mesh, these sums have 0.88 states per eV and atom at the Fermi level.", "The resistivity times λ is 17.7 × 10⁻¹⁶ Ω m² along a, 19.8 along b and 25.0 along c, with a harmonic mean of 20.4.", "The remaining notes are on the crystal's structure and ground state.", "In its magnetic order, a distortion strains the crystal by up to 0.8%, which is averaged out in the structure that is given."]}, "run_times": {"this_property": ["r²SCAN single point with band energies, 13 runs (24 atoms, 210 k-points, spin-polarised): from 80 s (bands at 48 k-points) to 3.6 min (bands at 518 k-points) on 16 vCPUs (AMD EPYC), summing to 33 min.", "BoltzTraP2, band interpolation and Boltzmann transport, 5 runs (24 atoms, 30 bands): from 3 s (48 irreducible k-points) to 25 s (2,072 irreducible k-points) on 4 vCPUs (AMD EPYC), summing to 44 s.", "Together these used 8.8 vCPU-hours."]}}